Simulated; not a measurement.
{"formula": "Y2WCrC3", "space_group": "Cm", "property": "magnetocrystalline anisotropy and orbital moments", "method": {"name": "r²SCAN with spin–orbit coupling, in the projected form, by second variation, summed by tetrahedra", "program": "dft", "known_error": "On 20 ferromagnetic metals in our tests, given their measured structures and orders, it had the measured easy direction for 16 and the anisotropy constant within a factor of two for 10, but another order can reverse its sign. r²SCAN has no unique form for spins that can tilt. On 60 random magnets with small cells, in the DFT code but with smearing, older PAW data and coarser k-meshes, the spin–orbit part in its multicollinear form, which we trust less, differed from the projected form's by a median of 21%, and had the other sign for 6. In the projected form, second variation came within 10% of self-consistent runs for 56 of the 58 of those that had both."}, "notes": ["With so heavy an element, second variation can be a third off a self-consistent result.", "The anisotropy is for 0 K, and includes the dipolar energy. We haven't tested the orbital moments against measurements.", "An element's sites are numbered as they come in the structure.", "The remaining notes are on the crystal's structure and ground state.", "r²SCAN puts the magnetic metals Cr, Fe and Co too low in energy beside many of their compounds, so one that has been made can seem unstable, most of all where that element is among its competing phases.", "r²SCAN can give a metal moments that are too large, or that the real one lacks, and can choose the wrong order."], "values": {"anisotropy_constant_MJ_per_m3": 0.51, "anisotropy_energy_meV_per_magnetic_atom": 0.32, "easy_axis": "[1 0 0.57]", "hard_axis": "b", "direction_is_clear_of_the_k_point_error": true, "spin_magnetisation_T": 0.11, "orbital_moments_μB": {"spins along [1 0 0.57]": {"Cr": 0.006}, "spins along [−0.01 0 1]": {"Cr": 0.019}}}, "structure": {"cell": {"a": 10.912, "b": 3.397, "c": 5.625, "beta": 106.48}, "sites": [["Y", "2a", 0, 0, 0], ["Y", "2a", 0.2162, 0, 0.64], ["W", "2a", 0.4524, 0, 0.4389], ["Cr", "2a", 0.7608, 0, 0.2056], ["C", "2a", 0.3191, 0, 0.0892], ["C", "2a", 0.6092, 0, 0.3172], ["C", "2a", 0.8792, 0, 0.5588]], "relaxed_in": "r²SCAN", "starting_structure": "a calculated one from the Open Quantum Materials Database"}, "ground_state": {"method": "r²SCAN", "program": "dft", "energy_above_hull_meV_per_atom": 40, "magnetic_order": "ferromagnetic"}, "notes_on_the_results": {"notes": ["Spin–orbit coupling is added to the collinear state by second variation. In r²SCAN the spin moments within atomic spheres are Cr 0.92, C1 −0.07, C2 −0.05 μB.", "The easiest direction is [1 0 0.57]. Spins along [−0.01 0 1] cost 0.317 meV per magnetic atom more, and along b, the hardest, 0.697. The barrier between the first two is K = 0.51 MJ/m³, to within about 0.07 from the k-points and how they are summed.", "In meV per magnetic atom, the energy along [−0.01 0 1] less that along [1 0 0.57] is made of +0.306 from spin–orbit coupling in second variation with smearing, +0.012 from removing the smearing and +0.000 from the dipolar fields between the atoms (without a sample's shape). Half the change in each element's spin–orbit energy is Y +0.016, W +0.234, Cr +0.081, C +0.001. That splits what two elements cause together equally between them, and would add up to the first part if second order were exact.", "Orbital moments are means over a site's atoms, projected on orthogonalised (Löwdin) atomic orbitals, in second variation, and positive where parallel to the atom's spin.", "The anisotropy field 2|K|/M would be 11.8 T and the hardness 7.35, but no field, magnetic hardness or energy product is given as a value where μ₀M is under 0.2 T.", "The dipolar part is summed over the spin density of the run without spin–orbit coupling. It leaves out each atom's field on itself, taking an atom to be all the points that lie nearest to it.", "In its projected form, r²SCAN sees the spin density only along the direction that is being tested, so a tilt of the spins away from that direction has no exchange field.", "The finest k-mesh has 11,664 points. The directions' energies are summed on it by tetrahedra, which have no smearing but converge more slowly with the k-mesh. The density, the spin and orbital moments and the elements' shares have a Gaussian smearing of 0.1 eV. The PAW data and the cutoff, of 528 eV, are the defaults of the DFT code."]}, "run_times": {"this_property": ["r²SCAN single point (7 atoms, 432 k-points, spin-polarised): 67 s on 4 vCPUs (Intel Xeon).", "NumPy and SciPy, dipolar sum over the spin density: 6 s on 4 vCPUs (Intel Xeon).", "r²SCAN single point with force-theorem magnetic anisotropy, continued from the converged state, 2 runs (7 atoms, 432 k-points, spin-polarised): 6.7 min (3,456-point k-mesh for the non-self-consistent bands) and 19 min (11,664-point k-mesh for the non-self-consistent bands) on 4 vCPUs (Intel Xeon).", "Together these used 1.8 vCPU-hours."]}}